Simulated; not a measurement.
{"formula": "TlV5Se8", "space_group": "Cm", "property": "band gap and magnetic moments under pressure", "method": {"name": "r²SCAN, from cells of slightly less and more volume with the shape and atoms relaxed, at 0 K", "program": "dft", "known_error": "In our tests of r²SCAN on nine mostly stiff crystals without moments, the gap's dE/d ln V was on average 1.0 eV from the measured one and its dE/dP 7 meV per GPa, though a soft crystal's error per GPa can be many times that, and those tests say nothing of a magnet's slopes."}, "notes": ["The slopes leave out spin–orbit coupling, which can change them.", "The remaining notes are on the crystal's structure and ground state.", "r²SCAN can choose the wrong magnetic order, or give one to a crystal that really has none."], "caution": "Some of these results are doubtful; see the notes after them.", "structure": {"cell": {"a": 18.847, "b": 3.663, "c": 8.948, "beta": 105.18}, "sites": [["Tl", "2a", 0, 0, 0], ["V", "2a", 0.1489, 0, 0.4674], ["V", "2a", 0.2003, 0, 0.8307], ["V", "2a", 0.4818, 0, 0.4924], ["V", "2a", 0.7762, 0, 0.1293], ["V", "2a", 0.8431, 0, 0.5043], ["Se", "2a", 0.0646, 0, 0.6443], ["Se", "2a", 0.2543, 0, 0.3269], ["Se", "2a", 0.3263, 0, 0.9931], ["Se", "2a", 0.4067, 0, 0.6799], ["Se", "2a", 0.5727, 0, 0.3102], ["Se", "2a", 0.6512, 0, 0.9732], ["Se", "2a", 0.7325, 0, 0.6436], ["Se", "2a", 0.9154, 0, 0.3141]], "relaxed_in": "r²SCAN", "starting_structure": "a measured one from the Crystallography Open Database"}, "values": {"gap_slope_with_pressure_meV_per_GPa": 8.2, "gap_slope_with_log_volume_eV": -0.45, "least_direct_gap_slope_with_log_volume_eV": -1.64, "log_moment_slope_with_log_volume": 0.31, "hydrostatic_bulk_modulus_GPa": 55.2}, "ground_state": {"method": "r²SCAN", "program": "dft", "energy_above_hull_meV_per_atom": 4, "band_gap_eV": 0.14, "band_gap_with_spin_orbit_eV": 0.13, "magnetic_order": "ferromagnetic", "kind_of_order_is_decided_in_this_method": false}, "notes_on_the_results": {"notes": ["With 1% less and more volume (steps of 0.01 in ln V), and the shape and atoms relaxed, in the same magnetic order, the pressure changes by +0.57 and −0.54 GPa, which is a bulk modulus of 55.2 GPa. Each 1% of volume changes a by 0.37%, b by 0.26% and c by 0.42%, and the angles too.", "The r²SCAN gap changes by +5 meV when squeezed and by −4 meV when stretched, so dE/d ln V is −0.45 eV and dE/dP is 8.2 meV per GPa.", "The least direct gap changes by +17 meV when squeezed and by −16 meV when stretched, so its dE/d ln V is −1.64 eV and its dE/dP is 29.7 meV per GPa.", "The integral of the spin density's size, which is 0.88 μB per atom, changes by −0.31% when squeezed and by +0.31% when stretched, so d ln m/d ln V is 0.31. The net moment doesn't change.", "A slope of under 1 eV in the volume is within the method's error, so even its sign is unsure.", "The remaining notes are on the crystal's structure and ground state.", "Its volume ends 8% larger than in the measured structure from which it began, which is beyond the usual error.", "The crystal's relaxation began in space group C2/m with 14 atoms in the primitive cell, and didn't keep that symmetry.", "The magnetic order is undecided, since an order that lay near or below parallel spins in rougher runs has no final run on this structure.", "Calculated moments can open a gap as narrow as this crystal's in one that is really a metal, as r²SCAN's do in TaSe₂, though a real gap may also be wider."]}, "run_times": {"this_property": ["r²SCAN relaxation in a fixed cell, 7 runs (14 atoms, 150 k-points, spin-polarised): from 34 s (1 step) to 2.2 min (6 steps) on 16 vCPUs (AMD EPYC), summing to 11 min.", "r²SCAN single point with band energies, 3 runs (14 atoms, 150 k-points, bands at 159 k-points, spin-polarised): 87 to 97 s each on 16 vCPUs (AMD EPYC), summing to 4.5 min.", "Together these used 4.0 vCPU-hours."]}}